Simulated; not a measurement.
{"formula": "Rb4Bi2O5", "space_group": "Cm", "property": "orbital make-up of the electronic states", "method": {"name": "r²SCAN, with Löwdin's projections of the states", "program": "our DFT code", "known_error": "In our tests on 61 crystals, our DFT code and VASP agreed within 0.05 eV on a centre and 1 point on a share nine times in ten, but another choice of orbitals often changes a share by 10 to 60% of itself, and typically moves a centre by 0.1 eV, or by 0.3 for an early metal's d and 0.7 for a metal's p."}, "notes": ["Our DFT code projects the states on free atoms' orbitals, made orthogonal by Löwdin's method, and our own script averages over energy, so counts and shares are approximate.", "A shell's centre is the mean energy of the middle 80% of its filled states, over all its element's atoms, and its marks are the means around their 10% and 90% points. Its count includes its share of the bonds, so a formally empty shell has one too.", "What a shell has below the lowest energy that is counted, as in the 2s bands of N, O and F, is left out, so its count can be short.", "Energies are from the valence-band top, and states are counted down to −12 eV, or −17 for Rb 4p and Bi 6s. A shell may have gaps between its marks, so its centre is a mean and needn't be a level. Weight in a distant band can pull a mark far out, and the centre too.", "The shares of the highest filled and the lowest empty state are means over any states that are degenerate with them. Those within 0.3 eV can differ, since a flatter band nearby can outweigh that state.", "The rest of the states lies in shells that aren't named, such as most elements' outer s, or in no orbital, as between the atoms. Most metals' empty p shells aren't projected on, so their neighbours' counts and shares take in part of that weight.", "These states are calculated without spin–orbit coupling, which would split Bi 6p and Rb 4p."], "structure": {"cell": {"a": 10.012, "b": 6.773, "c": 8.088, "beta": 99.18}, "sites": [["Rb", "2a", 0, 0, 0], ["Rb", "2a", 0.0156, 0, 0.5131], ["Rb", "2a", 0.3343, 0, 0.363], ["Rb", "2a", 0.6603, 0, 0.633], ["Bi", "2a", 0.3627, 0, 0.8413], ["Bi", "2a", 0.6688, 0, 0.1898], ["O", "2a", 0.5725, 0, 0.9387], ["O", "4b", 0.0695, 0.2718, 0.2776], ["O", "4b", 0.3755, 0.2253, 0.6806]], "relaxed_in": "r²SCAN", "starting_structure": "a calculated one from the Open Quantum Materials Database"}, "values": {"filled_shells": {"Rb 4p": {"electrons_per_atom": 6.0, "centre_eV": -9.86, "lower_mark_eV": -10.3, "upper_mark_eV": -9.4}, "Bi 6s": {"electrons_per_atom": 1.4, "centre_eV": -8.17, "lower_mark_eV": -9.4, "upper_mark_eV": -3.3}, "Bi 6p": {"electrons_per_atom": 1.8, "centre_eV": -2.45, "lower_mark_eV": -4.5, "upper_mark_eV": -0.9}, "O 2p": {"electrons_per_atom": 5.1, "centre_eV": -1.22, "lower_mark_eV": -3.6, "upper_mark_eV": -0.3}}, "shares_within_0.3_eV_of_the_valence_band_top_percent": {"O 2p": 83, "Bi 6p": 6, "Bi 6s": 5, "the rest": 5}, "shares_within_0.3_eV_of_the_conduction_band_bottom_percent": {"Bi 6p": 44, "O 2p": 19, "Bi 6s": 2, "the rest": 36}, "shares_of_the_highest_filled_state_percent": {"O 2p": 78, "Bi 6p": 10, "Bi 6s": 8, "the rest": 5}, "shares_of_the_lowest_empty_state_percent": {"Bi 6p": 40, "O 2p": 19, "Bi 6s": 1, "the rest": 39}}, "ground_state": {"method": "r²SCAN", "program": "our DFT code", "energy_above_hull_meV_per_atom": 30, "magnetic_order": "none"}, "notes_on_the_results": {"notes": ["The highest energy at which Rb 4p holds most of the states is −9.31 eV, and the next band begins 0.35 eV above that.", "The remaining notes are on the crystal's structure and ground state.", "Another structure of this formula, one built by analogy in space group P-1, lies 21 meV per atom below the crystal.", "Without spin–orbit coupling, a wide gap in r²SCAN of an oxide of Bi is typically within about 10% of the measured edge of absorption."]}, "run_times": {"this_property": ["Our DFT code, r²SCAN single point with density of states (11 atoms, 100 k-points, 700-point k-mesh for the density of states): 24 s on 16 vCPUs (AMD EPYC)."]}}